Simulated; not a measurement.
{"material": "amorphous SiO₂/largely crystalline HfO₂ with an oxide layer of 75% Ti and 25% Eu", "family": "dipole layers between amorphous silica and largely crystalline hafnia", "design": {"dopant": "Eu", "codopant": "Ti", "share": 75}, "added_cations_1e14_per_cm2": {"Eu": 1.81, "Ti": 5.44}, "method": "Learned potentials made this structure. NEP89 quenched the two films, and PET-MAD relaxed them, and then, with every mass set to 25 u, melted the middle of the stack at 5000 K, held it at 3200 K for 4.5 ps, cooled it to 1400 K in 9 ps and then to 100 K, and relaxed it. r²SCAN in VASP at 420 eV (PAW, Γ point, dipole correction) then relaxed it for up to 12 steps, towards 0.12 eV/Å. Atoms tagged 0 stayed where the potentials put them, and those tagged 2 moved as one body. A threshold shift is the vacuum step of a blank, which is the same stack with a layer of HfO₂, less this stack's. The learned potential is poor for open 4f shells, so it melted Y in place of Eu, and only the DFT relaxation tells the two apart. There Eu is trivalent, with its 4f electrons held in the core, so their levels are left out of the gap. Our DFT code has no PAW file of Eu, Gd or Yb with 4f in the core, so VASP calculated these cells. The undoped ones are our DFT code's.", "check_against_measurements": "This method missed its check: for six elements, differences between mean shifts were 0.32 V off, where 0.25 was allowed and predicting no change gives 0.44. That supports a large change's direction, and not its size. The other quantities are unchecked. No measured shift was compared for Eu. Measured with Ti alone, in other stacks: about +0.25 V for 1 nm of its oxide (Maeng et al., Applied Physics Letters 96, 082905, 2010).", "limits": "There is no silicon channel, gate metal or fixed charge, and the layer was put at the interface by hand. The potentials have no explicit long-range electrostatics. PET-MAD's energies favour large dipoles more than r²SCAN's do, so it probably exaggerates differences between layers. The slab's free faces can set its gap. The melt's height is fixed by an assumed volume for each oxide, which the added thickness mostly repeats.", "note": "This is one small glass. Its step scatters from glass to glass by 0.6 to 1.2 V, depending on the layer, so only the mean of many is a prediction. A state's shares are of its weight inside VASP's PAW spheres, and another division would give other shares.", "zero_of_the_shifts": "The blank only adds HfO₂ to HfO₂, which should shift nothing, yet its vacuum step lies 0.26 ± 0.05 V from that of the stack with no layer, for an unknown cause. So the zero of these shifts is unsure by about that much, and those from the blank were mostly more negative than the measured ones. This layer's mean shift is negative from the blank and positive from the stack with no layer, so the calculation doesn't show which way it moves a threshold.", "threshold_shift_of_all_cells_V": {"mean": -0.197, "standard_error": 0.057, "cells": 125, "mean_from_the_stack_with_no_layer": 0.061}, "r2SCAN": {"vacuum_step_hafnia_less_silica_eV": -0.497, "slab_gap_eV": 3.025, "highest_filled_state_shares": {"Si": 0.0, "O": 0.89, "Hf": 0.11, "Ti": 0.0, "Eu": 0.0}, "lowest_empty_state_shares": {"Si": 0.0, "O": 0.07, "Hf": 0.04, "Ti": 0.88, "Eu": 0.01}, "threshold_shift_V": -0.464, "largest_force_left_eV_per_angstrom": 0.075, "dopants": {"Eu": {"effective_coordination_number": 6.5, "oxygen_bond_angstrom": 2.402, "share_of_its_oxygens_on_Si": 0.33, "share_of_its_oxygens_on_Hf": 0.83}, "Ti": {"effective_coordination_number": 4.24, "oxygen_bond_angstrom": 1.865, "share_of_its_oxygens_on_Si": 0.17, "share_of_its_oxygens_on_Hf": 0.83}}, "Si_O_Si_bridges": 44, "oxygens_on_one_Si": 8, "O_O_bonds": 0}, "structure_from_the_learned_potentials": {"cell_angstrom": [10.5, 10.5, 29.0], "elements": "Si O Si O O Si Si O Si O O O O Si O Si O O O O Si O Si O O Si Si Si O O O O Si O O Si O O O Si O O O Si O Si O O O O O O O Si Si O O O O O O O Si Si Si O Si O O Si O O Hf Hf Hf Hf Hf O O O Hf Hf O Hf Hf O O O O O O Hf O O O O O O Hf Hf O Hf O O O O O O Hf O O O Hf O Hf O Hf Hf O O O O O Hf O Hf O O O O O Hf Hf O Hf Hf O O O O O O O O O Ti Ti O Ti O O O Ti O O O O O O O Eu Ti Ti O O Eu O", "tags": "11110010100100000000010111100001010100101010001010110011000111111111001122212222211122112112121211111212111212122212112122121212122112212111212211111111111111111111111", "positions_angstrom": [[7.302, 4.82, 9.175], [5.588, 2.214, 11.937], [1.753, 2.025, 11.414], [10.426, 9.721, 10.693], [0.617, 8.298, 5.858], [5.634, 7.336, 8.539], [5.758, 3.829, 11.72], [6.863, 6.361, 8.989], [9.031, 10.216, 11.522], [8.092, 10.269, 7.935], [0.619, 5.64, 5.994], [4.85, 8.005, 9.743], [3.835, 1.949, 5.368], [0.667, 4.243, 6.824], [4.625, 6.351, 7.713], [8.202, 0.136, 6.34], [4.425, 3.103, 7.61], [7.179, 9.641, 5.528], [0.771, 4.534, 8.423], [8.822, 2.155, 8.569], [4.677, 1.736, 8.448], [6.333, 4.058, 10.22], [8.435, 2.931, 7.202], [2.456, 9.382, 9.896], [6.734, 4.394, 12.896], [2.804, 4.972, 11.522], [4.45, 1.262, 11.309], [1.352, 7.004, 6.454], [7.817, 1.752, 6.217], [5.42, 7.312, 5.367], [9.778, 3.491, 6.502], [1.982, 3.604, 11.204], [3.579, 0.453, 6.011], [9.667, 4.266, 12.256], [2.006, 3.444, 6.392], [3.866, 8.942, 10.573], [9.753, 10.49, 5.86], [1.272, 7.04, 8.088], [3.533, 8.083, 11.895], [5.799, 8.831, 5.933], [4.808, 10.194, 11.077], [2.869, 7.014, 5.906], [3.058, 1.32, 12.103], [7.788, 0.97, 8.983], [6.238, 1.427, 8.772], [0.658, 9.84, 6.356], [8.788, 4.749, 9.775], [2.009, 0.063, 5.802], [0.237, 6.191, 10.513], [0.725, 9.852, 7.965], [8.135, 0.606, 10.508], [9.285, 0.431, 12.965], [3.978, 0.544, 7.589], [3.627, 3.347, 6.214], [8.314, 7.621, 12.827], [1.307, 1.26, 10.012], [5.976, 8.555, 7.526], [4.214, 4.76, 5.615], [7.401, 4.099, 7.725], [2.293, 5.772, 12.862], [8.164, 8.919, 11.856], [4.006, 1.905, 9.882], [9.436, 5.383, 11.1], [1.244, 5.875, 9.248], [0.108, 0.976, 13.799], [4.357, 4.612, 11.783], [1.067, 10.199, 9.564], [8.392, 6.419, 11.729], [4.566, 9.791, 5.45], [4.319, 6.324, 6.11], [0.704, 1.864, 12.592], [2.642, 5.781, 10.09], [6.719, 4.275, 22.101], [9.307, 2.522, 23.2], [4.056, 9.524, 23.193], [4.698, 3.378, 16.407], [9.309, 9.521, 23.197], [8.16, 0.775, 23.625], [5.31, 6.022, 21.617], [2.588, 6.024, 21.812], [1.473, 4.275, 22.104], [3.006, 5.621, 18.774], [6.558, 4.151, 20.038], [10.156, 2.473, 19.43], [9.306, 6.02, 23.199], [5.35, 4.277, 23.576], [6.361, 7.192, 16.543], [1.081, 2.596, 18.018], [0.1, 7.777, 23.566], [0.152, 1.995, 15.09], [4.093, 3.903, 18.431], [1.473, 7.775, 22.096], [1.722, 7.393, 15.11], [8.158, 4.275, 23.628], [2.691, 3.745, 16.069], [0.099, 4.27, 23.574], [6.549, 0.948, 20.016], [2.388, 0.799, 16.678], [2.12, 9.523, 15.842], [2.819, 5.591, 14.985], [8.72, 1.798, 18.2], [6.722, 7.77, 22.098], [1.669, 4.557, 19.991], [2.586, 2.527, 21.816], [3.876, 1.043, 19.391], [8.144, 2.742, 14.735], [4.866, 1.68, 15.409], [0.061, 2.517, 21.618], [5.453, 2.721, 19.526], [7.84, 6.02, 21.806], [1.294, 5.801, 17.787], [5.307, 2.533, 21.617], [6.723, 0.774, 22.098], [2.586, 9.525, 21.805], [0.222, 8.912, 18.869], [5.349, 0.776, 23.565], [7.4, 0.156, 18.395], [4.149, 9.47, 19.727], [8.16, 7.767, 23.625], [9.397, 4.23, 19.694], [7.835, 2.526, 21.811], [2.909, 7.778, 23.623], [4.242, 9.213, 16.368], [4.056, 2.526, 23.202], [5.729, 9.244, 18.571], [1.47, 0.774, 22.098], [3.139, 9.288, 14.023], [2.909, 0.773, 23.624], [8.946, 9.735, 19.055], [0.058, 9.526, 21.612], [5.35, 7.775, 23.569], [7.95, 3.065, 16.686], [6.247, 5.962, 14.93], [2.909, 4.278, 23.633], [4.058, 6.025, 23.202], [0.023, 5.806, 19.5], [5.309, 9.52, 21.61], [7.104, 0.066, 16.395], [9.656, 4.078, 16.874], [1.231, 7.552, 20.001], [0.065, 6.02, 21.619], [3.765, 6.271, 16.887], [0.1, 0.77, 23.572], [7.832, 9.522, 21.816], [2.393, 9.604, 18.67], [4.894, 7.752, 17.335], [0.788, 3.38, 16.162], [9.735, 7.671, 13.642], [4.639, 8.517, 13.435], [0.803, 4.933, 15.11], [6.178, 2.26, 17.675], [0.958, 0.816, 19.85], [2.266, 1.046, 18.476], [8.353, 5.525, 14.77], [4.055, 7.422, 19.152], [6.883, 7.418, 13.58], [4.464, 7.012, 14.406], [0.523, 8.862, 16.89], [9.645, 7.186, 18.35], [5.763, 9.886, 13.924], [1.378, 8.016, 13.052], [5.522, 0.034, 15.564], [8.428, 4.141, 13.643], [0.866, 10.116, 14.265], [4.652, 4.611, 14.771], [10.271, 6.655, 16.142], [6.513, 4.441, 16.418]]}, "structure_after_r2SCAN": {"cell_angstrom": [10.5, 10.5, 29.0], "elements": "Si O Si O O Si Si O Si O O O O Si O Si O O O O Si O Si O O Si Si Si O O O O Si O O Si O O O Si O O O Si O Si O O O O O O O Si Si O O O O O O O Si Si Si O Si O O Si O O Hf Hf Hf Hf Hf O O O Hf Hf O Hf Hf O O O O O O Hf O O O O O O Hf Hf O Hf O O O O O O Hf O O O Hf O Hf O Hf Hf O O O O O Hf O Hf O O O O O Hf Hf O Hf Hf O O O O O O O O O Ti Ti O Ti O O O Ti O O O O O O O Eu Ti Ti O O Eu O", "tags": "11110010100100000000010111100001010100101010001010110011000111111111001122212222211122112112121211111212111212122212112122121212122112212111212211111111111111111111111", "positions_angstrom": [[7.302, 4.818, 9.167], [5.562, 2.122, 11.873], [1.646, 1.934, 11.434], [10.329, 9.59, 10.674], [0.617, 8.298, 5.858], [5.634, 7.336, 8.539], [5.695, 3.739, 11.666], [6.863, 6.361, 8.989], [8.905, 10.071, 11.482], [8.092, 10.269, 7.935], [0.619, 5.64, 5.994], [4.832, 7.992, 9.724], [3.835, 1.949, 5.368], [0.667, 4.243, 6.824], [4.625, 6.351, 7.713], [8.202, 0.136, 6.34], [4.425, 3.103, 7.61], [7.179, 9.641, 5.528], [0.771, 4.534, 8.423], [8.822, 2.155, 8.569], [4.677, 1.736, 8.448], [6.361, 4.032, 10.218], [8.435, 2.931, 7.202], [2.358, 9.276, 9.891], [6.607, 4.308, 12.889], [2.72, 4.843, 11.455], [4.37, 1.212, 11.284], [1.352, 7.004, 6.454], [7.817, 1.752, 6.217], [5.42, 7.312, 5.367], [9.778, 3.491, 6.502], [1.843, 3.506, 11.164], [3.579, 0.453, 6.011], [9.599, 4.172, 12.172], [2.006, 3.444, 6.392], [3.787, 8.868, 10.538], [9.753, 10.49, 5.86], [1.272, 7.04, 8.088], [3.428, 7.908, 11.779], [5.799, 8.831, 5.933], [4.674, 10.148, 11.018], [2.869, 7.014, 5.906], [2.997, 1.308, 12.102], [7.788, 0.97, 8.983], [6.238, 1.427, 8.772], [0.658, 9.84, 6.356], [8.818, 4.735, 9.683], [2.009, 0.063, 5.802], [0.203, 6.192, 10.528], [0.725, 9.852, 7.965], [8.098, 0.559, 10.493], [9.148, 0.258, 12.924], [3.978, 0.544, 7.589], [3.627, 3.347, 6.214], [8.061, 7.485, 12.732], [1.225, 1.161, 10.036], [5.976, 8.555, 7.526], [4.214, 4.76, 5.615], [7.401, 4.099, 7.725], [2.157, 5.622, 12.769], [7.983, 8.793, 11.753], [3.957, 1.89, 9.86], [9.395, 5.322, 11.058], [1.21, 5.874, 9.243], [-0.037, 0.767, 13.773], [4.272, 4.479, 11.672], [0.989, 10.115, 9.575], [8.267, 6.297, 11.634], [4.566, 9.791, 5.45], [4.319, 6.324, 6.11], [0.603, 1.682, 12.6], [2.603, 5.701, 10.054], [6.373, 3.807, 21.784], [8.96, 2.053, 22.882], [3.71, 9.056, 22.875], [4.38, 3.066, 16.16], [8.962, 9.053, 22.88], [7.813, 0.307, 23.308], [4.964, 5.554, 21.299], [2.242, 5.556, 21.495], [1.126, 3.806, 21.786], [2.685, 5.256, 18.57], [6.233, 3.694, 19.739], [9.797, 2.019, 19.185], [8.959, 5.552, 22.882], [5.004, 3.809, 23.258], [6.143, 6.815, 16.346], [0.753, 2.206, 17.834], [-0.246, 7.308, 23.248], [-0.089, 1.765, 15.055], [3.755, 3.525, 18.208], [1.126, 7.307, 21.778], [1.478, 7.149, 14.998], [7.812, 3.806, 23.31], [2.382, 3.485, 15.886], [-0.247, 3.802, 23.256], [6.212, 0.528, 19.718], [2.248, 0.526, 16.443], [1.892, 9.18, 15.786], [2.525, 5.33, 14.864], [8.366, 1.428, 17.922], [6.375, 7.301, 21.78], [1.33, 4.136, 19.705], [2.239, 2.058, 21.498], [3.542, 0.62, 19.185], [7.954, 2.545, 14.577], [4.579, 1.437, 15.098], [-0.285, 2.048, 21.3], [5.096, 2.292, 19.235], [7.494, 5.552, 21.488], [0.996, 5.376, 17.511], [4.961, 2.064, 21.299], [6.377, 0.306, 21.78], [2.239, 9.057, 21.487], [-0.07, 8.583, 18.698], [5.002, 0.308, 23.247], [7.096, -0.238, 18.126], [3.831, 9.048, 19.458], [7.813, 7.299, 23.308], [9.089, 3.78, 19.447], [7.489, 2.058, 21.494], [2.563, 7.31, 23.305], [4.031, 8.876, 16.181], [3.71, 2.058, 22.885], [5.446, 8.838, 18.357], [1.124, 0.306, 21.781], [2.926, 9.014, 13.938], [2.563, 0.305, 23.306], [8.636, 9.388, 18.81], [-0.288, 9.057, 21.294], [5.004, 7.307, 23.251], [7.643, 2.788, 16.519], [5.967, 5.612, 14.694], [2.562, 3.81, 23.315], [3.712, 5.557, 22.884], [-0.31, 5.369, 19.189], [4.962, 9.052, 21.292], [6.796, -0.301, 16.147], [9.312, 3.841, 16.743], [0.964, 7.107, 19.696], [-0.281, 5.552, 21.301], [3.488, 5.901, 16.725], [-0.247, 0.301, 23.254], [7.486, 9.054, 21.498], [2.119, 9.2, 18.272], [4.676, 7.379, 17.125], [0.492, 3.216, 16.061], [9.445, 7.541, 13.604], [4.451, 8.219, 13.36], [0.478, 4.684, 14.879], [5.833, 1.908, 17.386], [0.586, 0.291, 19.534], [1.962, 0.687, 18.213], [8.122, 5.361, 14.694], [3.741, 7.051, 18.945], [6.601, 7.194, 13.403], [4.228, 6.713, 14.336], [0.166, 8.643, 16.712], [9.353, 6.859, 18.163], [5.545, 9.642, 13.719], [1.168, 7.856, 12.899], [5.199, -0.224, 15.351], [8.371, 3.988, 13.59], [0.696, 9.89, 14.206], [4.325, 4.316, 14.546], [9.895, 6.488, 15.913], [6.189, 4.115, 16.168]]}, "run_times": ["melt and quench of 2 cells with the learned potential PET-MAD, 64 runs (167 atoms): 2,162 to 5,588 s each on 4 vCPUs (AMD EPYC, Intel Xeon).", "r²SCAN relaxation in VASP, 128 runs (167 atoms): 905 to 18,581 s each on 16 vCPUs (AMD EPYC, Intel Xeon).", "HSE06 single point in VASP, 4 runs (167 atoms): 1,545 to 2,309 s each on 16 vCPUs (AMD EPYC)."]}